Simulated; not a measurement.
{"material": "amorphous SiO₂/largely crystalline HfO₂ with an oxide layer of 75% Ga and 25% Ti", "family": "dipole layers between amorphous silica and largely crystalline hafnia", "design": {"dopant": "Ga", "codopant": "Ti", "share": 25}, "added_cations_1e14_per_cm2": {"Ga": 5.44, "Ti": 1.81}, "method": "Learned potentials made this structure. NEP89 quenched the two films, and PET-MAD relaxed them, and then, with every mass set to 25 u, melted the middle of the stack at 5000 K, held it at 3200 K for 4.5 ps, cooled it to 1400 K in 9 ps and then to 100 K, and relaxed it. r²SCAN at 500 eV (PAW, Γ point, dipole correction) then relaxed it for up to 12 steps, towards 0.12 eV/Å. Atoms tagged 0 stayed where the potentials put them, and those tagged 2 moved as one body. The undoped stacks' and crystalline oxides' values were calculated beforehand in the DFT code, with the same PAW files. A threshold shift is the vacuum step of a blank, which is the same stack with a layer of HfO₂, less this stack's.", "check_against_measurements": "This method missed its check: for six elements, differences between mean shifts were 0.32 V off, where 0.25 was allowed and predicting no change gives 0.44. That supports a large change's direction, and not its size. The other quantities are unchecked. No measured shift was compared for Ga. Measured with Ti alone, in other stacks: about +0.25 V for 1 nm of its oxide (Maeng et al., Applied Physics Letters 96, 082905, 2010).", "limits": "There is no silicon channel, gate metal or fixed charge, and the layer was put at the interface by hand. The potentials have no explicit long-range electrostatics. PET-MAD's energies favour large dipoles more than r²SCAN's do, so it probably exaggerates differences between layers. The slab's free faces can set its gap. The melt's height is fixed by an assumed volume for each oxide, which the added thickness mostly repeats.", "note": "This is one small glass. Its step scatters from glass to glass by 0.6 to 1.2 V, depending on the layer, so only the mean of many is a prediction. A state's shares are as the DFT code divides it among the atoms, and another division would give other shares.", "zero_of_the_shifts": "The blank only adds HfO₂ to HfO₂, which should shift nothing, yet its vacuum step lies 0.26 ± 0.05 V from that of the stack with no layer, for an unknown cause. So the zero of these shifts is unsure by about that much, and those from the blank were mostly more negative than the measured ones.", "threshold_shift_of_all_cells_V": {"mean": 0.077, "standard_error": 0.066, "cells": 128, "mean_from_the_stack_with_no_layer": 0.342}, "r2SCAN": {"vacuum_step_hafnia_less_silica_eV": -0.848, "slab_gap_eV": 2.596, "highest_filled_state_shares": {"O": 0.94, "Si": 0.0, "Hf": 0.04, "Ti": 0.01, "Ga": 0.01}, "lowest_empty_state_shares": {"O": 0.19, "Si": 0.0, "Hf": 0.04, "Ti": 0.77, "Ga": 0.0}, "threshold_shift_V": -0.57, "largest_force_left_eV_per_angstrom": 0.083, "dopants": {"Ga": {"effective_coordination_number": 4.07, "oxygen_bond_angstrom": 1.878, "share_of_its_oxygens_on_Si": 0.3, "share_of_its_oxygens_on_Hf": 0.5}, "Ti": {"effective_coordination_number": 4.16, "oxygen_bond_angstrom": 1.871, "share_of_its_oxygens_on_Si": 0.11, "share_of_its_oxygens_on_Hf": 0.67}}, "Si_O_Si_bridges": 43, "oxygens_on_one_Si": 10, "O_O_bonds": 0}, "structure_from_the_learned_potentials": {"cell_angstrom": [10.5, 10.5, 29.0], "elements": "O O O O O O Si O O O O O Si Si O O Si O O Si O O Si Si O O O Si O Si Si O O O O O Si O O O Si O O Si Si Si O Si Si Si Si Si O O Si Si O O O O O Si O O Si O O O O O O O Hf O Hf Hf O Hf Hf Hf O Hf O O O O O O O Hf Hf O Hf Hf O O O O Hf O O O Hf O O O O Hf O O O O O Hf O O O Hf Hf Hf O Hf O O O Hf Hf O O O O O O O O O O Hf Hf O O O Hf O Ti O O O Ga Ga Ga O O O O Ga Ti O O O O O Ga Ga O", "tags": "110111010000111101000011111101010110011010100010111110011111100110000001211121212222122121212111212211212112111221112111122221221122122221211122111111111111111111111", "positions_angstrom": [[5.634, 3.415, 10.499], [2.2, 7.755, 11.996], [5.738, 10.232, 6.476], [6.473, 2.747, 14.249], [2.062, 5.313, 13.004], [3.808, 0.949, 11.266], [6.43, 6.566, 7.704], [9.346, 7.392, 15.481], [1.25, 0.537, 7.589], [0.655, 1.933, 5.468], [3.642, 8.702, 6.914], [6.142, 5.999, 9.226], [4.482, 4.24, 11.297], [5.182, 6.854, 10.217], [10.047, 1.331, 9.268], [3.563, 10.009, 17.667], [0.728, 7.141, 8.105], [2.191, 1.746, 9.656], [9.621, 7.134, 5.558], [8.644, 1.46, 8.443], [10.139, 5.967, 7.862], [3.02, 0.403, 5.796], [1.75, 4.174, 11.869], [7.902, 0.246, 12.344], [1.724, 10.229, 16.002], [6.977, 1.329, 11.565], [6.072, 7.924, 11.049], [9.089, 6.847, 13.994], [0.461, 9.756, 5.363], [7.595, 7.86, 11.673], [0.999, 1.764, 8.625], [0.273, 4.408, 11.278], [2.16, 6.698, 7.452], [0.981, 7.418, 9.678], [3.934, 1.39, 13.876], [4.944, 6.432, 6.989], [1.363, 0.512, 5.972], [7.764, 2.515, 9.337], [8.456, 6.664, 10.995], [7.773, 0.113, 8.217], [3.23, 0.487, 9.781], [8.379, 9.39, 6.046], [6.991, 1.774, 18.125], [7.14, 9.61, 7.103], [4.124, 10.233, 6.853], [3.674, 7.267, 7.624], [1.968, 2.713, 12.552], [10.28, 2.947, 6.453], [1.644, 6.865, 13.251], [0.197, 10.304, 12.624], [1.511, 8.517, 10.734], [7.09, 2.74, 10.784], [10.495, 6.905, 13.141], [0.056, 8.493, 7.509], [9.87, 8.713, 6.056], [2.877, 1.376, 12.567], [4.698, 9.085, 15.157], [0.267, 9.38, 11.296], [2.953, 4.176, 10.745], [8.04, 9.4, 11.454], [7.993, 3.674, 11.837], [9.252, 5.818, 6.506], [8.962, 2.128, 6.991], [4.756, 5.821, 11.366], [4.888, 2.814, 14.103], [9.746, 4.379, 5.862], [3.961, 7.389, 9.22], [6.796, 8.162, 7.767], [7.65, 5.815, 6.911], [4.055, 0.388, 8.347], [0.745, 3.134, 7.769], [2.528, 9.555, 10.006], [5.2, 6.707, 22.107], [7.211, 7.12, 17.914], [5.221, 0.646, 18.329], [8.662, 5.734, 18.369], [5.2, 2.823, 23.58], [6.872, 8.349, 19.427], [3.45, 4.119, 23.21], [1.68, 0.566, 18.126], [1.7, 2.823, 23.582], [6.951, 9.37, 23.208], [10.45, 0.34, 21.822], [6.95, 2.869, 21.626], [1.607, 2.563, 16.297], [5.203, 8.075, 23.578], [5.2, 0.015, 23.632], [5.148, 1.775, 19.987], [3.448, 2.868, 21.625], [10.336, 9.156, 15.855], [3.45, 9.369, 23.208], [8.709, 7.01, 20.007], [6.948, 4.119, 23.21], [10.396, 3.102, 19.466], [6.748, 9.768, 17.742], [1.632, 4.316, 19.288], [3.45, 0.341, 21.818], [4.522, 3.659, 12.791], [8.698, 6.705, 22.108], [10.454, 8.12, 21.622], [1.777, 9.6, 19.57], [10.446, 6.888, 18.097], [10.45, 9.367, 23.209], [1.571, 1.765, 19.856], [3.451, 5.592, 21.821], [9.44, 0.839, 12.444], [3.95, 4.625, 18.038], [1.7, 6.705, 22.106], [10.487, 9.695, 17.895], [8.73, 4.319, 19.86], [5.283, 4.259, 20.099], [8.701, 8.074, 23.579], [8.7, 0.016, 23.637], [6.925, 3.265, 19.569], [2.171, 7.426, 14.676], [6.914, 4.643, 18.028], [10.451, 2.867, 21.628], [8.598, 0.45, 18.231], [10.484, 8.341, 19.526], [3.591, 3.364, 19.613], [8.63, 9.486, 19.597], [5.201, 1.456, 22.107], [3.451, 8.118, 21.623], [1.7, 5.265, 23.633], [5.2, 5.265, 23.635], [6.624, 9.915, 15.566], [1.7, 1.455, 22.11], [8.702, 2.824, 23.583], [8.655, 10.229, 16.158], [3.479, 2.051, 17.985], [8.696, 5.265, 23.636], [6.949, 5.591, 21.82], [2.769, 7.394, 17.768], [6.954, 8.12, 21.622], [1.7, 8.073, 23.577], [6.953, 0.343, 21.82], [1.701, 0.014, 23.635], [3.428, 8.363, 19.426], [10.449, 4.119, 23.212], [5.276, 0.792, 16.141], [5.135, 7.002, 19.615], [1.717, 7.04, 20.012], [8.702, 1.456, 22.111], [10.448, 5.591, 21.822], [3.63, 10.338, 15.713], [2.028, 5.27, 16.488], [5.137, 9.563, 19.672], [7.82, 7.634, 13.307], [8.079, 3.476, 13.875], [9.197, 5.168, 11.704], [5.471, 5.862, 17.938], [4.975, 6.5, 16.291], [10.347, 9.494, 13.958], [10.274, 1.698, 17.841], [9.924, 4.24, 17.621], [3.227, 6.746, 16.039], [3.006, 3.684, 16.656], [8.73, 5.257, 13.673], [8.789, 1.714, 19.955], [7.19, 10.44, 13.772], [9.326, 2.717, 14.891], [1.746, 0.268, 12.857], [10.33, 3.009, 16.31], [1.602, 5.941, 18.308], [4.217, 3.524, 15.37]]}, "structure_after_r2SCAN": {"cell_angstrom": [10.5, 10.5, 29.0], "elements": "O O O O O O Si O O O O O Si Si O O Si O O Si O O Si Si O O O Si O Si Si O O O O O Si O O O Si O O Si Si Si O Si Si Si Si Si O O Si Si O O O O O Si O O Si O O O O O O O Hf O Hf Hf O Hf Hf Hf O Hf O O O O O O O Hf Hf O Hf Hf O O O O Hf O O O Hf O O O O Hf O O O O O Hf O O O Hf Hf Hf O Hf O O O Hf Hf O O O O O O O O O O Hf Hf O O O Hf O Ti O O O Ga Ga Ga O O O O Ga Ti O O O O O Ga Ga O", "tags": "110111010000111101000011111101010110011010100010111110011111100110000001211121212222122121212111212211212112111221112111122221221122122221211122111111111111111111111", "positions_angstrom": [[5.545, 3.348, 10.375], [2.134, 7.777, 11.952], [5.738, 10.232, 6.476], [6.411, 2.598, 14.053], [1.988, 5.299, 12.881], [3.751, 0.882, 11.258], [6.43, 6.566, 7.704], [9.312, 7.216, 15.356], [1.25, 0.537, 7.589], [0.655, 1.933, 5.468], [3.642, 8.702, 6.914], [6.142, 5.999, 9.226], [4.409, 4.172, 11.196], [5.147, 6.812, 10.213], [10.044, 1.345, 9.27], [3.465, 10.009, 17.452], [0.728, 7.141, 8.105], [2.192, 1.733, 9.643], [9.621, 7.134, 5.558], [8.644, 1.46, 8.443], [10.139, 5.967, 7.862], [3.02, 0.403, 5.796], [1.675, 4.159, 11.75], [7.797, 0.168, 12.208], [1.622, 10.182, 15.799], [6.888, 1.231, 11.381], [5.991, 7.888, 11.065], [9.011, 6.729, 13.868], [0.461, 9.756, 5.363], [7.535, 7.794, 11.607], [0.999, 1.764, 8.625], [0.202, 4.369, 11.144], [2.16, 6.698, 7.452], [0.954, 7.377, 9.674], [3.801, 1.35, 13.817], [4.944, 6.432, 6.989], [1.363, 0.512, 5.972], [7.728, 2.533, 9.251], [8.361, 6.591, 10.903], [7.773, 0.113, 8.217], [3.208, 0.456, 9.76], [8.379, 9.39, 6.046], [6.898, 1.754, 17.86], [7.14, 9.61, 7.103], [4.124, 10.233, 6.853], [3.674, 7.267, 7.624], [1.879, 2.7, 12.438], [10.28, 2.947, 6.453], [1.517, 6.835, 13.131], [0.081, 10.268, 12.54], [1.459, 8.525, 10.683], [6.999, 2.678, 10.675], [10.378, 6.815, 12.95], [0.056, 8.493, 7.509], [9.87, 8.713, 6.056], [2.76, 1.352, 12.499], [4.528, 9.012, 14.946], [0.202, 9.398, 11.179], [2.884, 4.164, 10.633], [8.009, 9.315, 11.346], [7.906, 3.595, 11.718], [9.252, 5.818, 6.506], [8.962, 2.128, 6.991], [4.719, 5.743, 11.325], [4.83, 2.725, 13.99], [9.746, 4.379, 5.862], [3.961, 7.389, 9.22], [6.796, 8.162, 7.767], [7.65, 5.815, 6.911], [4.055, 0.388, 8.347], [0.745, 3.134, 7.769], [2.485, 9.531, 9.931], [5.098, 6.709, 21.84], [7.135, 7.134, 17.628], [5.127, 0.638, 18.088], [8.584, 5.738, 18.073], [5.098, 2.825, 23.313], [6.782, 8.339, 19.168], [3.348, 4.121, 22.943], [1.59, 0.539, 17.914], [1.598, 2.826, 23.315], [6.849, 9.372, 22.94], [10.348, 0.342, 21.554], [6.848, 2.871, 21.358], [1.554, 2.545, 15.991], [5.1, 8.077, 23.311], [5.098, 0.018, 23.365], [5.053, 1.793, 19.721], [3.346, 2.87, 21.358], [10.287, 9.003, 15.711], [3.348, 9.372, 22.94], [8.616, 7.005, 19.725], [6.846, 4.121, 22.943], [10.299, 3.098, 19.204], [6.632, 9.744, 17.528], [1.542, 4.299, 19.011], [3.348, 0.343, 21.551], [4.427, 3.54, 12.664], [8.596, 6.708, 21.841], [10.352, 8.122, 21.354], [1.689, 9.584, 19.352], [10.377, 6.913, 17.822], [10.348, 9.369, 22.942], [1.456, 1.75, 19.606], [3.349, 5.594, 21.554], [9.315, 0.79, 12.364], [3.858, 4.648, 17.807], [1.598, 6.707, 21.838], [10.406, 9.697, 17.69], [8.65, 4.331, 19.577], [5.221, 4.265, 19.843], [8.598, 8.076, 23.312], [8.598, 0.018, 23.37], [6.855, 3.261, 19.296], [1.955, 7.412, 14.574], [6.831, 4.636, 17.752], [10.349, 2.869, 21.361], [8.506, 0.428, 17.963], [10.387, 8.333, 19.284], [3.527, 3.379, 19.367], [8.529, 9.49, 19.344], [5.099, 1.458, 21.84], [3.349, 8.121, 21.356], [1.598, 5.267, 23.366], [5.098, 5.267, 23.367], [6.496, 9.75, 15.377], [1.598, 1.458, 21.842], [8.599, 2.827, 23.316], [8.552, 10.031, 15.956], [3.38, 2.058, 17.741], [8.594, 5.267, 23.369], [6.847, 5.594, 21.553], [2.677, 7.4, 17.521], [6.852, 8.122, 21.355], [1.598, 8.076, 23.31], [6.85, 0.346, 21.553], [1.599, 0.017, 23.368], [3.346, 8.369, 19.18], [10.347, 4.121, 22.945], [5.211, 0.699, 15.903], [5.043, 7.001, 19.329], [1.618, 7.022, 19.75], [8.6, 1.459, 21.844], [10.346, 5.594, 21.555], [3.51, 10.311, 15.491], [1.956, 5.248, 16.242], [5.043, 9.566, 19.448], [7.739, 7.552, 13.234], [8.002, 3.365, 13.707], [9.118, 5.096, 11.587], [5.389, 5.849, 17.675], [4.906, 6.505, 16.03], [10.239, 9.368, 13.814], [10.2, 1.684, 17.578], [9.842, 4.234, 17.339], [3.15, 6.738, 15.823], [2.926, 3.659, 16.433], [8.651, 5.15, 13.533], [8.692, 1.72, 19.679], [7.035, 10.328, 13.594], [9.246, 2.603, 14.698], [1.614, 0.269, 12.796], [10.282, 2.967, 16.074], [1.522, 5.937, 18.052], [4.241, 3.524, 15.238]]}, "run_times": ["melt and quench of 2 cells with the learned potential PET-MAD, 64 runs (165 atoms): 2,139 to 5,651 s each on 4 vCPUs (AMD EPYC, Intel Xeon).", "r²SCAN relaxation, 128 runs (165 atoms): 107 to 778 s each on 16 vCPUs (AMD EPYC, Intel Xeon).", "HSE06 single point, 4 runs (165 atoms): 545 to 797 s each on 16 vCPUs (AMD EPYC)."]}